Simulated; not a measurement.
{"reaction": "[Cu(H₂O)₄]⁺ + C₃H₆NO₂⁻ ⇌ [Cu(C₃H₆NO₂)(H₂O)] + 3 H₂O", "what": "Binding of C₃H₆NO₂⁻, to give Cu(I) with 1 × β-alaninate, at a net charge of 0", "ligand": {"name": "β-alaninate", "as_a_neutral_molecule": "C₃H₇NO₂", "SMILES_without_its_movable_protons,_and_with_its_donors_numbered": "[NH2:1]CCC([O-:2])=[O:3]"}, "about": "An equilibrium in water at 25 °C and infinite dilution, of the sort that decides what wet etches, cleans and polishes dissolve and keep in solution. A complex here has one central atom, and is given in its lowest form found, with whatever number of bound waters that has. Ions and ligands are crossed to fill series, so many of these species would really precipitate, polymerise or react further, or form too slowly to be seen, and none of that is considered.", "series": ["Binding of C₃H₆NO₂⁻, to give M(I) with 1 × β-alaninate, at a net charge of 0", "Binding of L, with a charge of −1, to give Cu(I) with 1 × L, at a net charge of 0", "Binding of C₃H₆NO₂⁻, to give Cu(I) with n × β-alaninate, at a net charge of +1 − n"], "method": {"solvent": "There are two models of the water, both inside a continuum. The fuller one gives each solute 12 explicit outer waters, beyond any that are bound to its centre. The other has no outer waters. The continuum has no hydrogen bonds, and hydrates small or highly charged ions too weakly, so without outer waters a reaction that neutralises charge is often too favourable by many powers of ten.", "structures": "The learned potential OrbMol-v2, with a cheap continuum and corrections from DFT, searched the number of bound waters, the donors, the protons' places, the shape and the conformation. The lowest forms were then relaxed in B3LYP-D4 by PySCF, in C-PCM water with SMD's radii, with def2-SVP on H to F, def2-TZVP on heavier atoms (less the main groups' f functions), and diffuse functions on N, chalcogens and halogens. They were ranked by their free energy in ωB97M-V, the main method, less 8 kJ/mol for each bound water, which is our estimate of its gain from outer waters. The lowest was given outer waters, as were any close second and any likely form with one or two more bound waters, which may last only among outer ones. The lowest of those was then taken, by that method and the potential's vibrations, or by DFT's own where those were in doubt. It's used in every method. The model with no outer waters uses the form from which that cluster was begun, which needn't be its own lowest. Except under its clusters, a species is described below as it is with no outer waters.", "outer_waters": "The learned potential searched about 250 arrangements of the outer waters on that form, and B3LYP-D4 relaxed the whole of the likeliest cluster in which the solute keeps its protons and ligands. Its vibrations are from one-sided differences of DFT's forces, less the potential's estimate of their anharmonic error. A solute X has the chemical potential of X(H₂O)₁₂, less that of (H₂O)₁₂ at a twelfth of the liquid's concentration. One minimum so stands for the liquid's many arrangements. Bound waters may come off as it relaxes, which leaves more than 12 outer ones, and those further ones are subtracted at water's own chemical potential. The solute's conformation isn't searched again among the waters, so it may keep an inner hydrogen bond that they would really open. A free ligand, or an ion with only water's ligands, usually has the mean of two or three independent searches. Any CCSD(T) value with outer waters is ωB97M-V's, plus what CCSD(T) changes in the reaction without them, in which each proton is for this counted as H₃O⁺ less H₂O. There is none if a species has another form among the waters.", "free_energies": "All methods share the terms for nuclear motion: a rigid rotor with B3LYP-D4's unscaled harmonic vibrations, from differences of its forces, with Grimme's free-rotor entropy for modes under about 100 cm⁻¹. Small imaginary wavenumbers, which waters' nearly free turns often give, count as real. The terms include the spin's multiplicity and the symmetry number, which for a complex and its clusters is that of its donors on the nearest ideal polyhedron, halved if it's chiral and its ligand isn't. A linear complex has the whole molecule's, if that is larger. Other forms, conformers and orbital degeneracy aren't counted. Solutes are at 1 mol/L, and water is the pure liquid.", "energies": "Final energies are single points by PySCF, in the def2-TZVPD basis with density fitting, in SMD's continuum of water at 25 °C, with SMD18's radii for Br and I and at least 2 Å for each metal. Elements past Kr have def2's scalar-relativistic core potentials, and there is no other relativity, no spin–orbit coupling and no counterpoise correction. The second continuum is C-PCM, with 1.2 times the van der Waals radii (1.32 Å for H, and at least 2.4 Å for metals) and no surface tensions. The values in a vacuum are on the same structures. There most ions with two or more negative charges don't bind their last electrons, which only the basis holds in. CCSD(T) is a composite estimate of its basis limit in a vacuum, with ωB97M-V's solvation energy added: Hartree–Fock in quadruple zeta, MP2's correlation extrapolated from triple and quadruple zeta (both by PySCF), and Psi4's DLPNO-CCSD(T) less its local MP2 in triple zeta, with its normal cut-offs, but for a tight one on pairs and looser ones on triples. The bases are jun-cc-pV(n+d)Z for H, B to F and Al to Cl, cc-pwCVnZ for the d block, and aug-cc-pwCVnZ less its highest diffuse shell for the heavier p block, with core potentials from Cu on. The d block's outer cores and the heavier p block's d shells are correlated, and other cores are frozen. On 14 small reactions of ours, the local approximation was 0.014 eV (0.6% of their mean size) from canonical CCSD(T) on average, and at most 0.04 eV (3%), and bound every complex a little too weakly.", "water": "With outer waters, a water molecule's chemical potential is the step from (H₂O)₁₂ to (H₂O)₁₃, by the means of about 16 searches of each. Without them, it's that of one molecule in the continuum, at 55.34 mol/L.", "properties": "Charges, spins and Wiberg's bond orders are of ωB97M-V's orbitals in SMD, in intrinsic atomic orbitals that are built on the free atoms' Hartree–Fock orbitals. The frontier levels are that calculation's too, where the lowest empty one is often a diffuse state, and the dipole is about the centre of mass.", "tests": "Of 464 species that were searched again with twice the starts, 13 came out over 14 kJ/mol lower with outer waters, which is 2.5 powers of ten in a constant, and 13 as much higher. The largest fall was 25 kJ/mol. Of 925 searches of outer waters on ions that had several, 1 ended over 25 kJ/mol above their middle one, or the lower of two. Such a stray is left out, but wouldn't be noticed in a complex with a ligand, which nearly always has only one. In 189 reactions with no outer waters, ωB97M-V/def2-QZVPPD was 2.9 kJ/mol from the main method on average (4.2% of their free energies' mean size). In 189 reactions with no outer waters, ωB97M-V by Psi4 was 0.9 kJ/mol from the main method on average (1.3% of their free energies' mean size).", "runs": "The runs below include those on rival forms, whose warnings needn't apply to the forms that are used."}, "results": [{"model": "with 12 outer waters", "equation": "[Cu(H₂O)₄]⁺ + C₃H₆NO₂⁻ ⇌ [Cu(C₃H₆NO₂)(H₂O)] + 3 H₂O", "known_error": "Against 553 binding constants that were measured, or follow from measured constants, ωB97M-V's values with 12 outer waters were 2.5 powers of ten off on average (50% of their mean size), with a mean error of +1.8. The other methods' average misses were: PBE0-D3(BJ) 3.3, r²SCAN-D4 2.9, CCSD(T) 2.5 (on 131). Between like-charged cases that differ only in the ion or the ligand, the 2741 changes were off by 67% of their measured mean size, and 92% of the 1754 of a power of ten or more had the right sign. Within one oxidation state, the 2708 changes were off by 67% of their measured mean size, and 92% of the 1736 of a power of ten or more had the right sign. The check of ωB97M-V, whose marks were 2 powers of ten, 50% and 85%, was missed. For the 172 with a ligand that we class, like this one, as binding by two donors, the mean error was +2.3, with a standard deviation of 1.8. For the 47 with this case's charges, the mean error was +0.0, with a standard deviation of 2.1. For the 5 with this ion, the mean error was −1.1, with a standard deviation of 1.3. Too few have this ligand to give an error for those.", "scatter": "Independent searches of one solute's outer waters scatter by about 6 kJ/mol, which here is a standard deviation of about 1.4 in the value.", "log₁₀ K of binding": {"ωB97M-V": 5.7, "PBE0-D3(BJ)": 7.6, "r²SCAN-D4": 7.4}, "agreement": "The 3 methods agree in sign, and span 1.9, or 33% of ωB97M-V's value. They share the structures and the model of the water, whose errors aren't in that spread."}, {"model": "with no outer waters", "equation": "[Cu(H₂O)₄]⁺ + C₃H₆NO₂⁻ ⇌ [Cu(C₃H₆NO₂)(H₂O)] + 3 H₂O", "known_error": "Against 553 binding constants that were measured, or follow from measured constants, ωB97M-V's values with no outer waters were 9.3 powers of ten off on average (185% of their mean size), with a mean error of +9.3. The other methods' average misses were: PBE0-D3(BJ) 10.0, r²SCAN-D4 10.1, LC-ωPBE-D3(BJ) 10.4, CCSD(T) 9.1 (on 188). Between like-charged cases that differ only in the ion or the ligand, the 2741 changes were off by 121% of their measured mean size, and 93% of the 1754 of a power of ten or more had the right sign. Within one oxidation state, the 2708 changes were off by 120% of their measured mean size, and 93% of the 1736 of a power of ten or more had the right sign. The check of ωB97M-V, whose marks were 2 powers of ten, 50% and 85%, was missed. For the 172 with a ligand that we class, like this one, as binding by two donors, the mean error was +9.8, with a standard deviation of 4.6. For the 47 with this case's charges, the mean error was +7.4, with a standard deviation of 4.2. For the 5 with this ion, the mean error was +1.9, with a standard deviation of 2.8. Too few have this ligand to give an error for those.", "log₁₀ K of binding": {"ωB97M-V": 11.3, "PBE0-D3(BJ)": 12.4, "r²SCAN-D4": 13.3, "LC-ωPBE-D3(BJ)": 13.6, "CCSD(T)": 14.6}, "agreement": "The 5 methods agree in sign, and span 3.3, or 29% of ωB97M-V's value. They share the structures and the model of the water, whose errors aren't in that spread.", "in_another_continuum": {"ωB97M-V in C-PCM": 12.6}}], "free_energy's_parts_kJ_per_mol": {"ωB97M-V energy in a vacuum": -390.5, "ωB97M-V SMD solvation": 343.8, "B3LYP-D4 nuclear motion, with spin and symmetry": -18.1, "total with no outer waters": -64.8, "ωB97M-V change to the model with outer waters": 32.1, "total with 12 outer waters": -32.7}, "species": [{"species": "[Cu(H₂O)₄]⁺", "spin": "singlet", "coordination_number": 4, "shape": "tetrahedral", "bonds_to_the_centre": [{"donor": "H₂O", "B3LYP-D4_lengths_Å": [2.13, 2.135, 2.158, 2.171], "ωB97M-V_bond_orders": [0.12, 0.11, 0.1, 0.1]}], "ωB97M-V_charges_e": {"Cu": 0.76, "H₂O, on average": 0.06}, "most_positive_proton": {"on": "O", "ωB97M-V_charge_e": 0.43, "B3LYP-D4_bond_length_Å": 0.97}, "ωB97M-V_levels_eV": {"highest filled": -8.526, "lowest empty": 0.333}, "ωB97M-V_dipole_D": 4.19, "ωB97M-V_SMD_solvation_energy_kJ_per_mol": -285.2, "CCSD_T1_diagnostic": 0.0129, "B3LYP-D4_zero_point_energy_kJ_per_mol": 247.7, "B3LYP-D4_symmetric_stretch_of_the_bonds_to_the_centre_cm⁻¹": 277, "symmetry_number": 12, "searched": {"relaxations by the learned potential": 264, "constitutions ranked by DFT": 9, "forms that DFT began to relax": 6}, "other_forms": [{"form": "[Cu(H₂O)₃]⁺", "spin": "singlet", "shape": "T-shaped", "donors": {"H₂O": 3}, "free_energy_above_it_with_no_outer_waters_kJ_per_mol": {"ωB97M-V": -3.2, "PBE0-D3(BJ)": -3.8, "r²SCAN-D4": -4.4, "LC-ωPBE-D3(BJ)": -6.5}}, {"form": "[Cu(H₂O)₂]⁺", "spin": "singlet", "shape": "linear", "donors": {"H₂O": 2}, "free_energy_above_it_with_no_outer_waters_kJ_per_mol": {"ωB97M-V": -0.9, "PBE0-D3(BJ)": -2.3, "r²SCAN-D4": 0.8, "LC-ωPBE-D3(BJ)": -6.2}}], "forms_compared_with_outer_waters": {"about": "Each is from its own search, and as DFT left it. Their free energies are by ωB97M-V and the learned potential's vibrations, and are unsure by about 10 kJ/mol. ", "forms": [{"form": "[Cu(H₂O)₄]⁺", "spin": "singlet", "shape": "tetrahedral", "donors": {"H₂O": 4}, "free_energy_kJ_per_mol": 0}, {"form": "[Cu(H₂O)₃]⁺", "spin": "singlet", "shape": "trigonal planar", "donors": {"H₂O": 3}, "free_energy_kJ_per_mol": 6}]}, "its_clusters_with_outer_waters": [{"hydrogen_bonds_given_to_the_outer_waters": 8, "hydrogen_bonds_taken_from_them": 4, "ωB97M-V_charge_on_them_e": 0.31, "B3LYP-D4_bonds_to_the_centre_Å": {"H₂O": [2.062, 2.175, 2.176, 2.201]}, "ωB97M-V_chemical_potential_less_that_with_no_outer_waters_kJ_per_mol": -1.8}, {"hydrogen_bonds_given_to_the_outer_waters": 8, "hydrogen_bonds_taken_from_them": 4, "ωB97M-V_charge_on_them_e": 0.32, "B3LYP-D4_bonds_to_the_centre_Å": {"H₂O": [2.064, 2.183, 2.183, 2.208]}, "ωB97M-V_chemical_potential_less_that_with_no_outer_waters_kJ_per_mol": -3.8}]}, {"species": "C₃H₆NO₂⁻", "spin": "singlet", "most_positive_proton": {"on": "N", "ωB97M-V_charge_e": 0.297, "B3LYP-D4_bond_length_Å": 1.021}, "ωB97M-V_most_negative_donor's_charge_e": -0.79, "ωB97M-V_levels_eV": {"highest filled": -9.236, "lowest empty": 1.227}, "ωB97M-V_dipole_D": 9.16, "ωB97M-V_SMD_solvation_energy_kJ_per_mol": -305.6, "CCSD_T1_diagnostic": 0.0149, "B3LYP-D4_zero_point_energy_kJ_per_mol": 248.9, "symmetry_number": 1, "searched": {"relaxations by the learned potential": 176, "constitutions ranked by DFT": 1, "forms that DFT began to relax": 5}, "its_clusters_with_outer_waters": [{"hydrogen_bonds_given_to_the_outer_waters": 0, "hydrogen_bonds_taken_from_them": 6, "ωB97M-V_charge_on_them_e": -0.46, "ωB97M-V_chemical_potential_less_that_with_no_outer_waters_kJ_per_mol": -20.6}, {"hydrogen_bonds_given_to_the_outer_waters": 0, "hydrogen_bonds_taken_from_them": 6, "ωB97M-V_charge_on_them_e": -0.46, "ωB97M-V_chemical_potential_less_that_with_no_outer_waters_kJ_per_mol": -15.7}, {"hydrogen_bonds_given_to_the_outer_waters": 0, "hydrogen_bonds_taken_from_them": 6, "ωB97M-V_charge_on_them_e": -0.47, "ωB97M-V_chemical_potential_less_that_with_no_outer_waters_kJ_per_mol": -18.3}]}, {"species": "[Cu(C₃H₆NO₂)(H₂O)]", "spin": "singlet", "coordination_number": 3, "shape": "T-shaped", "opposite_each_other": ["H₂O and amine N of C₃H₆NO₂"], "bonds_to_the_centre": [{"donor": "amine N of C₃H₆NO₂", "B3LYP-D4_lengths_Å": [1.958], "ωB97M-V_bond_orders": [0.26]}, {"donor": "carboxyl O of C₃H₆NO₂", "B3LYP-D4_lengths_Å": [2.215], "ωB97M-V_bond_orders": [0.07]}, {"donor": "H₂O", "B3LYP-D4_lengths_Å": [1.976], "ωB97M-V_bond_orders": [0.17]}], "ωB97M-V_charges_e": {"Cu": 0.71, "C₃H₆NO₂": -0.81, "H₂O": 0.1}, "most_positive_proton": {"on": "O", "ωB97M-V_charge_e": 0.44, "B3LYP-D4_bond_length_Å": 0.971}, "ωB97M-V_levels_eV": {"highest filled": -8.284, "lowest empty": 0.659}, "ωB97M-V_dipole_D": 14.3, "ωB97M-V_SMD_solvation_energy_kJ_per_mol": -154.6, "CCSD_T1_diagnostic": 0.018, "B3LYP-D4_zero_point_energy_kJ_per_mol": 322.5, "symmetry_number": 1, "searched": {"relaxations by the learned potential": 220, "constitutions ranked by DFT": 26, "forms that DFT began to relax": 9}, "other_forms": [{"form": "[Cu(C₃H₆NO₂)(H₂O)₃]", "spin": "singlet", "shape": "tetrahedral", "donors": {"amine N of C₃H₆NO₂": 1, "H₂O": 3}, "free_energy_above_it_with_no_outer_waters_kJ_per_mol": {"ωB97M-V": 19.5, "PBE0-D3(BJ)": 18.5, "r²SCAN-D4": 15.2, "LC-ωPBE-D3(BJ)": 26.4}}, {"form": "[Cu(C₃H₆NO₂)(H₂O)₂]", "spin": "singlet", "shape": "T-shaped", "donors": {"amine N of C₃H₆NO₂": 1, "H₂O": 2}, "free_energy_above_it_with_no_outer_waters_kJ_per_mol": {"ωB97M-V": 13.3, "PBE0-D3(BJ)": 11.7, "r²SCAN-D4": 10.1, "LC-ωPBE-D3(BJ)": 16.1}}], "B3LYP-D4_harmonic_wavenumbers_cm⁻¹": "40 56 82 129 137 147 206 273 343 366 421 467 494 575 606 611 684 856 894 966 1003 1082 1111 1155 1279 1303 1344 1389 1414 1435 1464 1560 1581 1585 3039 3047 3097 3111 3467 3527 3749 3820", "B3LYP-D4_atoms_Å": "Cu 0.000 0.000 0.000; N -1.492 -0.938 0.851; C -1.030 -2.050 1.723; C -0.148 -1.569 2.867; C 1.259 -1.058 2.525; O 1.570 -0.855 1.308; O 2.039 -0.855 3.490; H -2.127 -1.309 0.139; H -2.060 -0.289 1.405; H -1.903 -2.574 2.145; H -0.486 -2.768 1.092; H -0.660 -0.763 3.423; H -0.026 -2.392 3.589; O 1.153 1.069 -1.197; H 0.769 1.878 -1.572; H 1.995 1.341 -0.795", "forms_compared_with_outer_waters": {"about": "Each is from its own search, and as DFT left it. Their free energies are by ωB97M-V and the learned potential's vibrations, and are unsure by about 10 kJ/mol. ", "forms": [{"form": "[Cu(C₃H₆NO₂)(H₂O)]", "spin": "singlet", "shape": "linear", "donors": {"amine N of C₃H₆NO₂": 1, "H₂O": 1}, "free_energy_kJ_per_mol": 0}, {"form": "[Cu(C₃H₆NO₂)(H₂O)₃]", "spin": "singlet", "shape": "tetrahedral", "donors": {"amine N of C₃H₆NO₂": 1, "H₂O": 3}, "free_energy_kJ_per_mol": 13}]}, "its_clusters_with_outer_waters": [{"its_form_in_this_cluster": {"form": "[Cu(C₃H₆NO₂)(H₂O)]", "spin": "singlet", "shape": "linear", "donors": {"amine N of C₃H₆NO₂": 1, "H₂O": 1}}, "hydrogen_bonds_given_to_the_outer_waters": 4, "hydrogen_bonds_taken_from_them": 4, "ωB97M-V_charge_on_them_e": -0.04, "B3LYP-D4_bonds_to_the_centre_Å": {"amine N of C₃H₆NO₂": [1.925], "H₂O": [1.918]}, "ωB97M-V_chemical_potential_less_that_with_no_outer_waters_kJ_per_mol": -16.0}], "the_first_cluster's_B3LYP-D4_atoms_Å": "Cu 0.000 0.000 0.000; N -1.260 -1.117 0.933; C -0.755 -2.389 1.508; C 0.190 -2.161 2.679; C 1.491 -1.428 2.374; O 2.020 -1.550 1.229; O 1.999 -0.740 3.307; H -1.988 -1.347 0.242; H -1.730 -0.574 1.673; H -1.607 -2.992 1.861; H -0.260 -2.958 0.710; H -0.324 -1.627 3.493; H 0.482 -3.144 3.088; O 1.138 1.110 -1.074; H 1.657 0.540 -1.711; H 1.830 1.582 -0.535; O 4.165 2.480 4.411; H 3.314 2.444 3.911; H 4.682 3.173 3.973; O 3.075 2.151 0.439; H 3.651 1.335 0.509; H 3.645 2.873 0.134; O 1.704 -2.699 -1.158; H 1.752 -2.374 -0.220; H 2.105 -3.580 -1.166; O 1.871 2.018 2.903; H 1.885 1.044 3.051; H 2.309 2.134 2.026; O -2.995 -2.111 -1.330; H -2.143 -2.149 -1.829; H -3.514 -1.426 -1.776; O 4.658 -0.137 3.535; H 4.623 0.789 3.869; H 3.704 -0.395 3.454; O -2.377 0.635 3.129; H -1.808 1.388 2.832; H -3.285 0.960 3.038; O 4.324 -0.182 0.742; H 3.490 -0.703 0.881; H 4.681 -0.114 1.654; O -0.720 2.662 2.278; H -0.737 2.697 1.309; H 0.215 2.430 2.506; O 5.988 -1.843 5.228; H 6.715 -2.212 4.705; H 5.522 -1.227 4.609; O 2.498 -0.560 -2.668; H 3.452 -0.403 -2.600; H 2.335 -1.396 -2.167; O -0.579 -2.260 -2.645; H -0.363 -1.439 -3.113; H 0.205 -2.433 -2.071"}], "run_times": ["a search by a learned potential (OrbMol-v2, with a cheap continuum), with single points by B3LYP-D4 in C-PCM water in PySCF, 3 runs (3 to 16 atoms): 18 to 133 s each on 8 vCPUs (AMD EPYC).", "relaxation of the likeliest forms by B3LYP-D4 in C-PCM water, in PySCF, 3 runs (3 to 13 atoms): 17 to 305 s each on 4 vCPUs (AMD EPYC).", "a search by a learned potential (OrbMol-v2, with a cheap continuum), with single points and forces by B3LYP-D4 in C-PCM water in PySCF (13 atoms): 83 s on 8 vCPUs (AMD EPYC).", "vibrations by B3LYP-D4 in C-PCM water, in PySCF, 5 runs (3 to 13 atoms): 5 to 208 s each on 4 vCPUs (AMD EPYC).", "def2-TZVPD single points in PySCF, in four functionals in SMD water, and in ωB97M-V also in C-PCM and a vacuum, 12 runs (3 to 22 atoms): 11 to 915 s each on 4 vCPUs (AMD EPYC).", "a search of outer waters by a learned potential (OrbMol-v2, with a cheap continuum), 9 runs (46 to 58 atoms): 503 to 895 s each on 32 vCPUs (AMD EPYC, Intel Xeon).", "relaxation with outer waters by B3LYP-D4 in C-PCM water, in PySCF, 9 runs (46 to 58 atoms): 387 to 1,031 s each on 16 vCPUs (AMD EPYC, Intel Xeon).", "def2-TZVPD single points in PySCF, in three functionals in SMD water, 8 runs (46 to 52 atoms): 637 to 1,247 s each on 16 vCPUs (AMD EPYC).", "vibrations with outer waters by B3LYP-D4 in C-PCM water, in PySCF, 9 runs (48 to 52 atoms): 1,102 to 2,195 s each on 32 vCPUs (AMD EPYC).", "a search by a learned potential (OrbMol-v2, with a cheap continuum), with single points and forces by B3LYP-D4 in C-PCM water in PySCF (22 atoms): 476 s on 16 vCPUs (AMD EPYC).", "relaxation of the likeliest forms by B3LYP-D4 in C-PCM water, in PySCF (22 atoms): 733 s on 8 vCPUs (AMD EPYC).", "vibrations by B3LYP-D4 in C-PCM water, in PySCF, 3 runs (16 to 22 atoms): 180 to 473 s each on 16 vCPUs (AMD EPYC).", "def2-TZVPD single points in PySCF, in three functionals in SMD water (58 atoms): 895 s on 32 vCPUs (AMD EPYC)."]}